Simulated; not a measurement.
{"formula": "KZn4As2P", "space_group": "P4/mmm", "property": "spin–orbit splittings at the band edges", "method": {"name": "r²SCAN with spin–orbit coupling", "program": "dft", "known_error": "In our tests on 11 semiconductors with no atom heavier than tellurium, r²SCAN's split-off energies were typically 5% under the measured ones (in Carrier and Wei, arXiv:cond-mat/0403409), while its gaps are usually too narrow, and its spin splittings have had only one test against measurement (Sakano et al., arXiv:1205.3005)."}, "notes": ["The bands, and so the gap, were made self-consistent with spin–orbit coupling, with no atom moved.", "The crystal has an inversion, which with time reversal keeps every level twofold, so no band's spins are split."], "caution": "Some of these results are doubtful; see the notes after them.", "values": {"r²SCAN_gap_without_the_coupling_eV": 0.23, "r²SCAN_gap_with_the_coupling_eV": 0.18, "valence_top_at": "Z", "conduction_bottom_at": "Γ", "valence_spin_splitting_meV": 0, "valence_spin_splitting_coefficient_α_eV_Å": 0, "conduction_spin_splitting_meV": 0, "conduction_spin_splitting_coefficient_α_eV_Å": 0}, "structure": {"cell": {"a": 4.086, "c": 10.085}, "sites": [["K", "1a", 0, 0, 0], ["Zn", "4i", 0, 0.5, 0.3449], ["As", "2h", 0.5, 0.5, 0.2059], ["P", "1b", 0, 0, 0.5]], "relaxed_in": "r²SCAN", "starting_structure": "a calculated one, made by putting other elements into a structure from the Materials Project or the Crystallography Open Database and relaxing it with the learned potential PET-OMat"}, "ground_state": {"method": "r²SCAN", "program": "dft", "energy_above_hull_meV_per_atom": 10, "magnetic_order": "none"}, "notes_on_the_results": {"notes": ["In so narrow a gap the coupling may have inverted the bands, which this calculation doesn't check.", "Without the coupling, neither edge is a threefold level that lies clear of the other bands, so no split-off energy is given.", "The remaining notes are on the crystal's structure and ground state.", "In r²SCAN, a gap as narrow as this crystal's is often half the real one, or less."]}, "run_times": {"this_property": ["r²SCAN+SOC single point with band energies (8 atoms, 100 k-points, with a search for the band edges over many further k-points): 8 s on 16 vCPUs (AMD EPYC)."]}}